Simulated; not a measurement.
{"formula": "SrLaVO4", "space_group": "Cc", "property": "magnetic ordering temperature, exchange couplings and magnons", "method": {"name": "r²SCAN linear response, with a classical Monte Carlo", "program": "The DFT code and UppASD 6.0.2"}, "notes": ["The spins are turned slightly, with all the electrons free to relax, and the energy is mapped on E = −Σ J e·e over pairs of unit vectors, so a positive J favours parallel spins.", "The response leaves out the U with which the crystal was relaxed.", "The Curie–Weiss temperature is much rougher than an ordering temperature, and can have the wrong sign where couplings compete.", "A coupling's neighbours are the number of such pairs that an atom of its first site has, on average.", "With the same couplings, quantum spins S would have mean-field and Curie–Weiss temperatures (S + 1)/S times as large as these classical ones.", "The remaining notes are on the crystal's structure and ground state.", "In our tests on oxides, the gap in r²SCAN with a U missed measured ones by 0.5 eV on average, and was about as often too wide as too narrow.", "r²SCAN+U can choose the wrong magnetic order, or give one to a crystal that really has none.", "With a U, an order of the d orbitals can distort a crystal far more than it really does."], "caution": "Some of these results are doubtful; see the notes after them.", "structure": {"cell": {"a": 5.475, "b": 12.601, "c": 5.513, "beta": 90.89}, "sites": [["Sr", "4a", 0, 0.1049, 0], ["La", "4a", 0.0151, 0.39, 0.0158], ["V", "4a", 0.0008, 0.2491, 0.5035], ["O", "4a", 0.0077, 0.4231, 0.4748], ["O", "4a", 0.2508, 0.2523, 0.7536], ["O", "4a", 0.2547, 0.2388, 0.2572], ["O", "4a", 0.4797, 0.4132, 0.0217]], "relaxed_in": "r²SCAN+U (U = 1 eV on V)", "starting_structure": "a calculated one from the Materials Project"}, "values": {"neel_temperature_K": 194, "mean_field_temperature_K": 413, "curie_weiss_temperature_K": 33, "model_keeps_the_order": true, "magnon_bandwidth_meV": 179, "fastest_magnon_speed_km_per_s": 35, "mean_spins_with_what_they_induce_μB": {"V": 1.9}, "chief_couplings": [{"pair": "V–V", "distance_Å": 3.85, "neighbours": 2, "spins": "parallel", "J_meV": 29.7}, {"pair": "V–V", "distance_Å": 3.92, "neighbours": 2, "spins": "opposed", "J_meV": -18.9}, {"pair": "V–V", "distance_Å": 5.48, "neighbours": 2, "spins": "opposed", "J_meV": -2.2}, {"pair": "V–V", "distance_Å": 5.51, "neighbours": 2, "spins": "opposed", "J_meV": -2.6}, {"pair": "V–V", "distance_Å": 6.86, "neighbours": 6, "spins": "half opposed", "J_meV": {"from": -0.25, "to": -0.09}}]}, "measured": ["Measured on LaSrVO4 (I4/mmm): Néel temperature 10 K (approximate, susceptibility and muSR)."], "ground_state": {"method": "r²SCAN+U", "program": "dft", "energy_above_hull_meV_per_atom": 0, "magnetic_order": "antiferromagnetic"}, "notes_on_the_results": {"notes": ["In this calculation it is an insulator.", "All of one atom's couplings add up to: V +107 meV. In such a sum each counts as positive where it favours this order. The model fades them out between 7 and 14 Å, and each sum is of the faded ones, though the chief couplings are given whole. In the model, parallel spins lie 49 meV per spin above this order, with the structure held.", "This order isn't quite stable in the model, but cooling it in UppASD finds nothing that is lower by a thousandth of its energy.", "In one direction its order has next to no stiffness, since its layers or chains are hardly coupled or since couplings cancel, and a lone layer or chain of such spins never quite orders. So the Monte Carlo's figure is only an estimate: the temperature at which the order spreads across the finite sample that was simulated, or across one of its layers. Whether and where the real crystal orders would depend on its anisotropy and on quantum fluctuations, which are left out.", "The magnons are from linear spin-wave theory without anisotropy. The long waves' speed in the slowest direction couldn't be settled.", "The response is on a k-mesh of 80 points, with a smearing of 0.05 eV.", "The remaining notes are on the crystal's structure and ground state.", "The crystal's relaxation began in space group Cmcm with 14 atoms in the primitive cell, and didn't keep that symmetry.", "Against the structure on which the magnetic orders were first compared, the lowest one's relaxation strains the crystal by up to 1.3% and shifts atoms by up to 0.13 Å."]}, "run_times": {"this_property": ["r²SCAN single point (28 atoms, 45 k-points, spin-polarised, light settings): 48 s on 16 vCPUs (AMD EPYC).", "r²SCAN single point with exchange couplings (28 atoms, 80 k-points, spin-polarised): 9.2 min on 16 vCPUs (Intel Xeon).", "UppASD, classical Heisenberg Monte Carlo temperature scan with the model's ground state and spin waves (4 spins and 240 couplings per cell, supercells of some thousands of spins): 2.4 min on 2 vCPUs (AMD EPYC).", "Together these used 2.7 vCPU-hours."]}}